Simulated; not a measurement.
{"formula": "Pt2Al3", "space_group": "P-3m1", "property": "an error bar on a formation energy", "method": {"name": "BEEF-vdW's ensemble, starting from the crystal as relaxed in r²SCAN", "program": "VASP 6.6.1", "settings": {"compare": "elements"}, "run_in": "BEEF-vdW", "as_run": ["Energies in BEEF-vdW, by VASP. Each spread is one standard deviation over its ensemble of functionals, with the structures and densities held.", "The crystal was relaxed again in BEEF-vdW, without spin, as its ground state had no moments, and its volume grew by 3.1%."], "by_quantity": ["formation energy: BEEF-vdW, with its ensemble's spread"], "in_general": "The crystal, its elements and competing phases are relaxed in BEEF-vdW, which has an ensemble of variants (Wellendorff et al., 2012). All variants are GGAs with the same dispersion, so their spread misses shared errors. Of our 124 nonmagnetic compounds, 65% had a measured enthalpy within one spread. BEEF-vdW's formation enthalpies averaged 0.18 eV per atom too shallow for insulators, 0.12 for carbides, nitrides and borides, and about right for intermetallics. VASP gives the energies, their parts, forces and stresses, and ASE makes the ensemble's members from the parts. Our own scripts step the structures to their minima, take differences between phases, and work out the members' spread and shares."}, "notes": ["Energies in BEEF-vdW, by VASP. Each spread is one standard deviation over its ensemble of functionals, with the structures and densities held.", "It wasn't set against any competing phase."], "values": {"formation_energy_in_BEEF-vdW_in_eV_per_atom": -0.936, "spread_of_the_formation_energy_over_BEEF-vdW's_ensemble_in_eV_per_atom": 0.172}, "structure": {"cell": {"a": 4.211, "c": 5.189}, "sites": [["Pt", "2d", "1/3", "2/3", 0.1662], ["Al", "1a", 0, 0, 0], ["Al", "2d", "1/3", "2/3", 0.647]], "relaxed_in": "r²SCAN", "starting_structure": "a calculated one from the Materials Project"}, "notes_on_the_results": {"notes": ["The crystal was relaxed again in BEEF-vdW, without spin, as its ground state had no moments, and its volume grew by 3.1%.", "Formation energy: −0.936 eV per atom, with a spread of 0.172, from fcc Pt (space group Fm-3m, ferromagnetic in BEEF-vdW, unlike the real metal) and fcc Al (space group Fm-3m)."], "on_the_method": {"uncertainty_of_the_calculation": {"formation energy": "0.17 eV per atom"}}}, "run_times": {"this_calculation": ["VASP, BEEF-vdW single point, 2 runs (5 atoms): 11 s (72 k-points, light settings) and 59 s (800 k-points) on 16 vCPUs (Intel Xeon).", "The learned potential PET-OMat, finite-difference Hessian to precondition DFT's relaxation, 2 runs (5 atoms): 9 to 11 s each on 4 vCPUs.", "VASP, BEEF-vdW relaxation, 2 runs (5 atoms, 3 steps): 81 s (288 k-points) and 2.8 min (800 k-points) on 16 vCPUs (AMD EPYC).", "VASP, BEEF-vdW single point with its error ensemble, 3 runs: from 16 s (1 atom, 19×19×19 k-mesh) to 88 s (5 atoms, 800 k-points) on 16 vCPUs, summing to 2.2 min.", "Together these used 2.0 vCPU-hours."]}}